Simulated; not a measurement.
{"formula": "Ti3V3Pt2", "space_group": "Pmm2", "property": "magnetocrystalline anisotropy and orbital moments", "method": {"name": "r²SCAN with spin–orbit coupling, in the projected form, by second variation, summed by tetrahedra, without the spins' canting", "program": "dft", "known_error": "On 20 ferromagnetic metals in our tests, given their measured structures and orders, it had the measured easy direction for 16 and the anisotropy constant within a factor of two for 10, but another order can reverse its sign. r²SCAN has no unique form for spins that can tilt. On 60 random magnets with small cells, in the DFT code but with smearing, older PAW data and coarser k-meshes, the spin–orbit part in its multicollinear form, which we trust less, differed from the projected form's by a median of 21%, and had the other sign for 6."}, "notes": ["With so heavy an element, second variation can be a third off a self-consistent result.", "The anisotropy is for 0 K, and includes the dipolar energy. We haven't tested the orbital moments against measurements."], "caution": "The crystal's structure or ground state is in some doubt; see the notes after the results.", "values": {"anisotropy_constant_MJ_per_m3": 1.05, "anisotropy_energy_meV_per_magnetic_atom": 0.77, "easy_axis": "b", "hard_axis": "c", "direction_is_clear_of_the_k_point_error": true, "orbital_moments_μB": {"spins along b": {"Ti1": -0.001, "V1": -0.015, "V2": -0.007, "Pt1": 0.002}, "spins along a": {"Ti1": -0.004, "V1": -0.009, "V2": -0.013, "Pt1": 0.003}}}, "structure": {"cell": {"a": 4.878, "b": 4.916, "c": 4.916}, "sites": [["Ti", "1a", 0, 0, 0], ["Ti", "2h", 0.5, 0.2521, 0.257], ["V", "1a", 0, 0, 0.5071], ["V", "2f", 0.2494, 0.5, 0.7526], ["Pt", "1b", 0, 0.5, 0.2538], ["Pt", "1c", 0.5, 0, 0.756]], "relaxed_in": "r²SCAN", "starting_structure": "a calculated one from the Open Quantum Materials Database"}, "ground_state": {"method": "r²SCAN", "program": "dft", "energy_above_hull_meV_per_atom": 6, "magnetic_order": "antiferromagnetic"}, "notes_on_the_results": {"notes": ["In the calculated order, spins are opposed in all of the V1–V1 pairs at 4.88 Å and in half at 4.92 Å. An element's sites are numbered as they come in the structure. The real crystal's pattern can be another.", "Spin–orbit coupling is added to the collinear state by second variation. In r²SCAN the spin moments within atomic spheres are Ti1 ±0.13, V1 ±0.93, V2 ±0.40 μB. The magnetic atoms are taken to be those of V1.", "The easiest direction is b. Spins along a cost 0.77 meV per magnetic atom more, and along c, the hardest, 1.20. The barrier between the first two is K = 1.05 MJ/m³, to within about 0.05 from the k-points and how they are summed.", "In meV per magnetic atom, the energy along a less that along b is made of +0.68 from spin–orbit coupling in second variation with smearing, +0.08 from removing the smearing and +0.01 from the dipolar fields between the atoms (without a sample's shape). Half the change in each element's spin–orbit energy is Ti +0.02, V +0.00, Pt +0.60. That splits what two elements cause together equally between them, and would add up to the first part if second order were exact.", "Orbital moments are means over a site's atoms, projected on orthogonalised (Löwdin) atomic orbitals, in second variation, and positive where parallel to the atom's spin.", "The dipolar part is summed over the spin density of the run without spin–orbit coupling. It leaves out each atom's field on itself, taking an atom to be all the points that lie nearest to it.", "In its projected form, r²SCAN sees the spin density only along the direction that is being tested, so a tilt of the spins away from that direction has no exchange field. Symmetry lets the spins cant when they lie along some of these directions. The projected form leaves out the energy of that canting, which can exceed the whole anisotropy, and reverse its sign.", "The finest k-mesh has 1,728 points. The directions' energies are summed on it by tetrahedra, which have no smearing but converge more slowly with the k-mesh. The density, the spin and orbital moments and the elements' shares have a Gaussian smearing of 0.1 eV. The PAW data and the cutoff, of 627 eV, are the defaults of the DFT code.", "The remaining notes are on the crystal's structure and ground state.", "The crystal lies 6 meV per atom above another structure of this formula, one from OQMD in space group R32.", "Only some starts reach its moments, and DFT often gives such a metal moments that the real one lacks, so this one's may not be real."]}, "run_times": {"this_property": ["r²SCAN single point (16 atoms, 216 k-points, spin-polarised): 1.7 min on 8 vCPUs (Intel Xeon).", "NumPy and SciPy, dipolar sum over the spin density: 13 s on 8 vCPUs (Intel Xeon).", "r²SCAN single point with force-theorem magnetic anisotropy, continued from the converged state (16 atoms, 216 k-points, 1,728-point k-mesh for the non-self-consistent bands, spin-polarised): 15 min on 8 vCPUs (Intel Xeon).", "Together these used 2.2 vCPU-hours."]}}